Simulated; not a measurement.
{"kind": "the pinning of a ferroelectric domain wall by a point defect", "material": "PbTiO₃", "phase": "the tetragonal perovskite (P4mm), whose non-polar parent is cubic", "condition": "on its own relaxed lattice", "wall": "head-to-tail 90° wall on (101)", "defect": "a vacancy of O, with a charge of +2", "site": "at (0, 0.5, 0.5) of the non-polar parent's cell", "method": "Plane-wave PAW DFT at 0 K, with no applied field and no zero-point energy, in our DFT code, whose builds are named with the runs below. The main method is r²SCAN+rVV10, on whose forces the structures were relaxed. The periodic cell has 260 sites and two walls, and is 37 Å long. Its vectors are held at the clean cell's for each place. The defect repeats every 9.6 Å along the wall, one to 89 Å², and every energy is for that area. A uniform background balances its charge, with no correction. Its images make a charged sheet, whose field can attract a wall that is more polarisable than a domain. One wall was put at 7 places, 1.4 Å apart. At each, the defect began on its own site, wherever the switching had carried that, and its diffusion wasn't searched. Deep in a domain the defect lies 11.3 Å or more from either wall. Each time DFT relaxed it, the learned potential PET-MAD then relaxed 11 shaken copies, and DFT tried the lowest other forms that it found, and those from the wall's other places, if any. These walls slide easily, so each was held in place by one weighted sum of the polar shifts about it, with steps that PET-MAD proposed, and the barriers are read from those seven energies, which makes them lower bounds. At the lowest place the wall was then let go. The values in r²SCAN, PBEsol, LDA and HSE06 are single points on the main method's structures, which tend to agree better than separate relaxations would. In one test such points' barriers in the LDA and HSE06 changed by 15 mJ/m² with the cell's length, which is more than this wall's whole barrier, so those aren't given. Our DFT code's energies are on a shifted 2×2×1 k-mesh, at a cutoff of 540 eV (510 in HSE06). Its search for lower electronic states was on for each of those points, which were closed shells, without spin.", "numerical_checks": "For 55 cases in AlN, GaN and ZnO, a cell of 1.5 or 2 times the area, with longer columns, changed 54 bindings by 0.012 eV on average (7% of their mean size, and 0.15 eV at most, though some under 0.04 eV rose by half or more), and one by 0.22 eV, or 46% (GaN's N vacancy with a charge of +3, which took another form in the wider cell). But the barrier through the defect, less the clean wall's, fell in 46 of the 47 that have one, on average by about 100% of its mean size, and in nine enough to change its sign. For three defects in PbTiO₃, at 2.25 times the area, those two changes were 27% and 87%. For six at HfO₂'s Pbca wall, at twice the area, they were 7% and 104%, and for a charged vacancy the second changed sign. At another of HfO₂'s (010) walls three bindings fell by 8 to 38%, most for a charged vacancy that had held the wall partway through a step. So barriers, and such bindings, hold only for the cell that is named. Other walls of fluorites, and the niobates, hadn't been compared so. In 16 cases VASP's bindings on the same structures differed by 4% on average. Three times as many shaken copies changed none of 15 defects in AlN, HfO₂ and PbTiO₃ by over 1 meV, but shakes can miss a lower form altogether. Only fluorites can have had such starts, and the method says if they did. ", "series": ["The head-to-tail 90° wall on (101), in PbTiO₃, on its own relaxed lattice, with a defect at (0, 0.5, 0.5) of the non-polar parent's cell, in a supercell of 260 sites, changing the defect"], "lab_check": "No measured barrier or binding energy was found, nor any directly measured wall energy, so those are unchecked. The check on walls' widths was missed. In the main method PbTiO₃'s 90° wall has a width 2ξ of 3.5 Å, against 10 to 15 Å imaged at room temperature (65 to 77% less), and its energy of 70 mJ/m² is 40% above an estimate from those images (both as quoted in arXiv:cond-mat/0109257). Its 180° wall on SrTiO₃'s lattice goes from −90% to +90% in 1.4 cells, against 2 to 3 (arXiv:2209.01912). BaTiO₃'s 90° wall couldn't be compared, since its unstrained tetragonal phase is unstable at 0 K. PbTiO₃'s c/a is 1.086 in the main method and 1.167 in plain r²SCAN, against 1.064 at room temperature (2 and 10% more; doi:10.1107/S2052520616005114). Fe paired with an oxygen vacancy pins walls more than Nb does, as the hardening of PZT suggests (PMC5458888).", "doubts": ["Some of these results are doubtful; see the notes after them."], "frame": "The wall lies in the xy plane, with the domain A above it and B below, and a step moves it upwards, so that B grows. From the non-polar parent, A's cations are shifted against its anions towards +x, and B's towards −x, and at a 90° wall both towards +z as well. A row is a line of atoms along x.", "meanings": "The binding energy is how far the lowest of the wall's places lies below the defect deep in the domain that it prefers. It's about zero or negative for a defect that repels the wall. The highest climb is the largest rise from any place to a later one as the wall passes, where steps beyond those calculated are taken to have the clean barrier.", "binding_energy_eV": {"r²SCAN+rVV10": 0.064, "r²SCAN": 0.067, "PBEsol": 0.051, "LDA": 0.055, "HSE06": 0.071}, "energy_deep_in_B_less_that_deep_in_A_eV": {"r²SCAN+rVV10": -0.266, "r²SCAN": -0.264, "PBEsol": -0.26, "LDA": -0.387, "HSE06": -0.294}, "clean_wall's_barrier_eV": {"r²SCAN+rVV10": 0.043, "r²SCAN": 0.047, "PBEsol": 0.047}, "highest_climb_to_pass_the_defect_upwards_and_downwards_eV": {"r²SCAN+rVV10": [0.107, 0.373], "r²SCAN": [0.114, 0.378], "PBEsol": [0.098, 0.359]}, "as_the_wall_passes": {"states": ["defect deep in A", "wall 2.8 Å below the defect", "wall 1.5 Å below the defect", "wall 0.0 Å below the defect", "wall 1.3 Å above the defect", "wall 2.8 Å above the defect", "wall 4.1 Å above the defect", "wall 5.7 Å above the defect", "defect deep in B"], "energies_eV": {"r²SCAN+rVV10": [0.0, 0.004, -0.053, -0.132, -0.216, -0.312, -0.307, -0.33, -0.266], "r²SCAN": [0.0, 0.012, -0.046, -0.126, -0.213, -0.316, -0.308, -0.331, -0.264], "PBEsol": [0.0, 0.003, -0.049, -0.12, -0.196, -0.294, -0.284, -0.312, -0.26], "LDA": [0.0, 0.009, -0.159, -0.423, -0.442, -0.387], "HSE06": [0.0, 0.048, -0.101, -0.361, -0.364, -0.294]}}, "in_r²SCAN+rVV10": {"clean_wall_energy_mJ_per_m2": 69, "single_domain": {"lattice_Å": {"a": 3.875, "c": 4.21}, "change_of_polarisation_as_the_wall_passes_by_Berry_phases_µC_per_cm2": 142.2}, "deep_in_A": {"a vacancy of O": {"distances_of_the_nearest_counter_ions_from_the_empty_site_Å": [2.17, 2.18, 2.77, 2.77, 3.15, 3.15]}, "furthest_move_of_a_host_atom": "Ti, by 0.28 Å"}, "deep_in_B": {"a vacancy of O": {"distances_of_the_nearest_counter_ions_from_the_empty_site_Å": [2.48, 2.48, 2.8, 2.8, 2.88, 2.88]}, "furthest_move_of_a_host_atom": "Ti, by 0.69 Å"}, "at_the_lowest_of_the_wall's_places": {"a vacancy of O": {"distances_of_the_nearest_counter_ions_from_the_empty_site_Å": [2.48, 2.49, 2.79, 2.79, 2.87, 2.87]}, "furthest_move_of_a_host_atom": "Ti, by 0.69 Å"}}, "from_the_last_filled_level_to_the_first_empty_one_on_the_k-mesh_deep_in_A_deep_in_B_and_at_the_lowest_place_eV": {"r²SCAN+rVV10": [2.26, 2.22, 2.28], "HSE06": [3.15, 3.09, 3.16], "with_the_walls_and_no_defect": {"r²SCAN+rVV10": 2.36, "HSE06": 3.27}}, "structure_in_r²SCAN+rVV10": {"about": "The atoms within 3.9 Å of the defect at the lowest of the wall's places, in Å from it.", "atoms": ["Ti 1.856 0.000 -1.639", "Ti -1.802 0.000 1.718", "O -2.695 0.000 -0.059", "O -0.167 0.000 2.736", "O -1.459 -1.904 1.347", "O -1.459 1.904 1.347", "Pb -1.616 -1.971 -1.142", "Pb -1.616 1.972 -1.142", "Pb 1.051 -1.971 1.805", "Pb 1.051 1.972 1.805", "O 0.345 0.000 -2.865", "O 1.630 -1.906 -1.460", "O 1.630 1.906 -1.460", "O 2.933 0.000 -0.071", "O -2.521 0.000 -2.897", "O 2.672 0.000 2.801", "O 0.109 -3.894 -0.074", "O 0.109 3.895 -0.074"]}, "notes_on_the_results": {"doubts": ["The potential steps by 0.14 V at the wall, and the periodic cell distorts that, which can move this charged defect's energies by about 0.14 eV."]}, "run_times": ["r²SCAN+rVV10 relaxation of the unit cell in our DFT code, with starts or steps proposed by the learned potential PET-MAD, and its Berry phases (5 atoms): 31 s on 8 vCPUs (AMD EPYC).", "r²SCAN+rVV10 relaxations and elastic bands of a clean wall in our DFT code, with starts or steps proposed by the learned potential PET-MAD (65 atoms): 1,743 s on 8 vCPUs (AMD EPYC).", "r²SCAN+rVV10 single points in our DFT code, with a search for lower electronic states (65 atoms): 338 s on 8 vCPUs (AMD EPYC).", "r²SCAN+rVV10 relaxations of the clean wall in the defect's cell, in our DFT code, with starts or steps proposed by the learned potential PET-MAD (260 atoms): 1,475 s on 32 vCPUs (AMD EPYC).", "r²SCAN+rVV10 relaxations of the defect with the wall at one place, in our DFT code, with starts or steps proposed by the learned potential PET-MAD, 10 runs (259 atoms): 427 to 6,159 s each on 16 vCPUs (AMD EPYC, Intel Xeon, Intel Xeon 6975P-C).", "r²SCAN+rVV10 relaxations in our DFT code, where the defect's forms at the wall's places differed, from each other's (259 atoms): 5,709 s on 16 vCPUs (AMD EPYC).", "r²SCAN+rVV10 single points in our DFT code, with a search for lower electronic states, 2 runs (259 to 260 atoms): 1,454 to 3,020 s each on 16 vCPUs (AMD EPYC).", "r²SCAN single points in our DFT code, with a search for lower electronic states, 2 runs (259 to 260 atoms): 1,357 to 10,833 s each on 16 vCPUs (AMD EPYC, Intel Xeon).", "PBEsol single points in our DFT code, with a search for lower electronic states, 2 runs (259 to 260 atoms): 357 to 1,292 s each on 16 vCPUs (AMD EPYC, Intel Xeon).", "LDA single points in our DFT code, with a search for lower electronic states, 2 runs (259 to 260 atoms): 306 to 842 s each on 16 vCPUs (AMD EPYC, Intel Xeon).", "HSE06 single points in our DFT code, with a search for lower electronic states (260 atoms): 188 s on one H200.", "HSE06 single points in our DFT code, with a search for lower electronic states (259 atoms): 363 s on one H100."]}